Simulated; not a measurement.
{"material": "amorphous Ta₀.₇Y₀.₃O₂.₂ on SiGe", "family": "amorphous insulators on silicon, germanium and other cubic channels", "design": {"channel": "SiGe", "host": "Ta", "guest": "Y", "share": 0.3, "nitrogen": 0}, "what": "band alignment of amorphous Ta₀.₇Y₀.₃O₂.₂ and SiGe(001), as the mean of 10 stacks", "method": "A stack is periodic, with two abrupt interfaces on SiGe(001), and has no native oxide, interlayer, hydrogen or fixed charge. The insulator has just enough extra anions to take the electrons of the faces' cut bonds. The channel is an unstrained, ordered cell of eight atoms, and not a random alloy. The insulator was melted and quenched between the faces by the learned potential PET-MAD, with every mass set to 25 u, under restraints that keep the channel whole, its back bonds free of anions, the anions apart and the film unpolarised. Then r²SCAN relaxed it for up to about eight steps at one k-point, with the channel's inner planes held, and lined up the two sides by the potentials at their atoms. The insulator's edges are medians over 6 cells of the glass alone, which PET-MAD quenched and r²SCAN relaxed. They are from PBE0 with 1/ε∞ of exact exchange, in one snapshot of PET-MAD's zero-point and 300 K vibrations. The channel's edges are HSE06's at r²SCAN's lattice, with the valence edge raised as spin–orbit coupling raises r²SCAN's. The code is our DFT code, but for the channel's lattice and spin–orbit shift and the glass's ε∞, which are VASP's. The optical permittivity is from r²SCAN in VASP.", "check_against_measurements": {"summary": "This method failed its check, against internal photoemission from one group on 12 channels and photoemission from seven groups on silicon. Between channels, a change in the insulator's conduction edge over the channel's valence edge was 0.68 eV off (root mean square), where 0.5 was allowed and predicting no change gives 0.70. A change of insulator was 0.69 eV off for electrons, against 0.64, and 0.87 for holes, against 0.92. Without silica, both were about twice as far off as predicting no change. Against internal photoemission, the conduction edges of insulators other than silica lay 0.5 eV too low on silicon, on average, and 0.5 eV too high on germanium. Barriers for holes were 0.7 eV too high on average, and Al₂O₃'s and HfO₂'s on silicon 0.9 to 2.3 eV too high. Nine of the alloy channels weren't compared, SiGe among them. The channel's gap, which the barrier for electrons subtracts, is unchecked, as are the density, the permittivity and the bonds.", "properties": {}}, "caveats": ["The potential feels no long-range field, and it sets where the ions near the interface end up, and so the interface's dipole. Melting eight pairs again in r²SCAN moved their mean barriers by up to 0.7 eV, and the standard errors leave that out.", "A stack has a gap if r²SCAN gives it over 0.3 eV at its one k-point. The others are averaged in, and the mean is unsound if they are the majority.", "By our own rule, a cell is partly crystallised if its cations' strongest Bragg peak is over half a perfect crystal's. Glassy ones have 0.15 to 0.4 of it, and some lie between.", "The hybrid's gaps of these glasses can miss those of real films by about 2 eV either way. Silica's is 9.9 eV against a measured 8.9 (Afanas'ev and Stesmans, 2000)."], "percent_of_stacks_with_a_gap": 100.0, "channel_gap_ev": 0.881, "values": {"electron_barrier_ev": 1.37, "hole_barrier_ev": 3.604, "insulator_gap_ev": 5.855, "density_g_cm3": 6.645, "optical_permittivity": 3.81}, "standard_errors_of_sampling": {"electron_barrier_ev": 0.107, "hole_barrier_ev": 0.1, "insulator_gap_ev": 0.102, "density_g_cm3": 0.096, "optical_permittivity": 0.057}, "standard_deviation_between_stacks_ev": 0.238, "with_the_glass_edges_from": {"r2scan": {"electron_barrier_ev": 0.694, "hole_barrier_ev": 2.56}, "hse06": {"electron_barrier_ev": 1.083, "hole_barrier_ev": 3.246}, "dielectric_dependent_pbe0_at_rest": {"electron_barrier_ev": 1.511, "hole_barrier_ev": 3.682}}, "partly_crystallised_but_counted_with_the_rest": {"stacks": "0 of 10", "cells_of_the_glass": "0 of 6"}, "definitions": "The barrier for holes is the channel's valence edge less the insulator's, and that for electrons is the insulator's conduction edge less the channel's. By our own rule, the glass's valence edge passes over one filled level for every 20 anions, which in oxides usually puts it 0.2 to 0.7 eV under the highest, and with nitrogen can put it further. Its conduction edge passes over up to as many empty levels that are spread over fewer than ten atoms.", "run_times": ["r²SCAN and HSE06 on the channel's crystal in our DFT code (8 atoms): 40 s on 16 vCPUs (AMD EPYC).", "melt, quench and vibrations of the glass with PET-MAD, 6 runs (96 atoms): 1,650 to 1,811 s each on 4 vCPUs (AMD EPYC).", "r²SCAN relaxation of the glass in our DFT code, 6 runs (96 atoms): 253 to 549 s each on 16 vCPUs (AMD EPYC, Intel Xeon).", "levels of the glass in our DFT code, once with HSE06 and twice with dielectric-dependent PBE0, 6 runs (96 atoms): 205 to 773 s each on 16 vCPUs (AMD EPYC, Intel Xeon).", "melt and quench of the insulator on the channel with PET-MAD, 10 runs (219 atoms): 651 to 1,032 s each on 16 vCPUs (AMD EPYC, Intel Xeon).", "r²SCAN relaxation of the stack in our DFT code, 10 runs (219 atoms): 188 to 1,100 s each on 16 vCPUs (AMD EPYC, Intel Xeon)."]}